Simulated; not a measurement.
{"formula": "Ba4Au3In", "space_group": "Pmm2", "property": "relaxed structure and formation energy", "method": {"name": "r²SCAN", "program": "dft", "known_error": "On alloys and other crystals with few anions or none in our tests, it missed measured formation enthalpies by 0.05 eV per atom and volumes by 1.5% on average. Its competing phases and elements may have used any of our builds. Put on one zero, their energies agreed within 0.13 meV per atom in nine of ten, but about one magnetic run in fifty ended in another state."}, "notes": ["A learned potential took the relaxation's first steps, and DFT finished it. No distortion of lower symmetry was looked for, except any that an order of spins or orbitals brings, so the crystal may be unstable against one.", "The values with spin–orbit coupling rest on a further run, with no atom moved. All the others leave it out.", "The hull is built from a list of measured and predicted phases of these elements, in the same method. Most of those were relaxed by a learned potential and then loosely by DFT, which in a few left the potential's cell as it was.", "In our tests the cohesive energies of 22 transition metals missed by 0.4 eV per atom on average, and a compound carries its elements' errors in proportion.", "The states at the Fermi level are averaged over about 0.1 eV.", "A label such as Ba1 counts that element's sites, in the structure's order.", "The formation energy is relative to bcc Ba, fcc Au and tetragonal In.", "Our list of phases has no other structure of this formula, so none was compared."], "values": {"formation_energy_eV_per_atom": -0.694, "energy_above_hull_meV_per_atom": 43, "cohesive_energy_eV_per_atom": 3.3, "band_gap_eV": 0.0, "states_at_fermi_level_per_eV_per_atom": 0.64, "unenhanced_sommerfeld_coefficient_mJ_per_K2_per_mol_of_atoms": 1.5, "density_g_per_cm3": 7.35, "volume_Å3_per_atom": 35.44, "magnetic_order": "none", "formation_energy_with_spin_orbit_eV_per_atom": -0.691, "band_gap_with_spin_orbit_eV": 0.0, "states_at_fermi_level_with_spin_orbit_per_eV_per_atom": 0.64, "dimensions_of_bonding": 3, "is_polar": true, "nearest_neighbours_Å": {"Au–In": 2.99, "Au–Au": 3.11, "Ba–Au": 3.37}, "neighbours": {"Ba1": "3 Au (2 at 3.44 and 1 at 3.50 Å), 4 In at 3.54 Å and 6 Ba (2 at 4.40 and 4 at 4.41 Å)", "Ba2": "5 Au (1 at 3.37 and 4 at 3.56 Å), 2 In at 3.48 Å and 6 Ba (4 at 4.33 and 2 at 4.40 Å)", "Ba3": "7 Au (2 at 3.40, 4 at 3.48 and 1 at 3.69 Å) and 6 Ba (2 at 4.08 and 4 at 4.33 Å)", "Ba4": "6 Au (2 at 3.39 and 4 at 3.48 Å), 1 In at 3.78 Å and 6 Ba (2 at 4.08 and 4 at 4.41 Å)", "Au1 and Au2": "2 Au at 3.11 Å and 7 Ba at 3.37 to 3.50 Å", "Au3": "2 In at 2.99 Å (115° apart) and 7 Ba (2 at 3.44, 4 at 3.56 and 1 at 3.69 Å)", "In": "2 Au at 2.99 Å (115° apart) and 7 Ba (2 at 3.48, 4 at 3.54 and 1 at 3.78 Å)"}, "lowest_mixture_of_other_formulas": [{"formula": "BaAu", "space_group": "Pnma", "share_of_atoms": 0.75, "formation_energy_eV_per_atom": -0.789, "structure_is_from": "the Materials Project"}, {"formula": "BaIn", "space_group": "Cmcm", "share_of_atoms": 0.25, "formation_energy_eV_per_atom": -0.579, "structure_is_from": "the Materials Project"}], "energy_above_that_mixture_meV_per_atom": 43}, "structure": {"cell": {"a": 4.57, "b": 5.052, "c": 12.282}, "sites": [["Ba", "1a", 0, 0, 0], ["Ba", "1b", 0, 0.5, 0.2931], ["Ba", "1c", 0.5, 0, 0.5104], ["Ba", "1d", 0.5, 0.5, 0.7717], ["Au", "1a", 0, 0, 0.7154], ["Au", "1b", 0, 0.5, 0.5678], ["Au", "1c", 0.5, 0, 0.2098], ["In", "1d", 0.5, 0.5, 0.0799]], "relaxed_in": "r²SCAN", "before_relaxation": {"source": "a calculated one from the Alexandria database", "space_group": "Pmm2", "cell": {"a": 4.617, "b": 5.058, "c": 12.435}, "sites": [["Ba", "1a", 0, 0, 0], ["Ba", "1b", 0, 0.5, 0.2927], ["Ba", "1c", 0.5, 0, 0.5097], ["Ba", "1d", 0.5, 0.5, 0.773], ["Au", "1a", 0, 0, 0.7168], ["Au", "1b", 0, 0.5, 0.5675], ["Au", "1c", 0.5, 0, 0.2124], ["In", "1d", 0.5, 0.5, 0.0781]]}}, "notes_on_the_results": {"notes": ["The relaxed crystal is itself among the listed phases, one from Alexandria.", "No lower state came from starting with parallel spins."]}, "run_times": {"relaxation_and_ground_state": ["The learned potential PET-MAD, first guess at the structure, which DFT may not use (8 atoms): 20 s on 4 vCPUs (AMD EPYC).", "r²SCAN single point, 4 runs (8 atoms): from 14 s (120 k-points, light settings) to 87 s (120 k-points, spin-polarised, light settings) on 4 vCPUs, summing to 2.9 min.", "r²SCAN relaxation (8 atoms, 128 k-points, 7 steps): 58 s on 4 vCPUs (Intel Xeon 6975P-C).", "r²SCAN relaxation (8 atoms, 336 k-points, 5 steps): 29 s on 16 vCPUs (AMD EPYC).", "r²SCAN single point with band energies (8 atoms, 168 k-points, bands at 158 k-points): 21 s on 16 vCPUs (AMD EPYC).", "r²SCAN single point with density of states (8 atoms, 72 k-points, 576-point k-mesh for the density of states): 37 s on 4 vCPUs (AMD EPYC).", "r²SCAN+SOC single point with density of states (8 atoms, 72 k-points, 576-point k-mesh for the density of states): 4 s on one H100 GPU.", "Together these used 33 vCPU-minutes and 4 s of an H100."]}}